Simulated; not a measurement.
{"formula": "Sc8GaC4", "space_group": "I4/m", "property": "Bader charges", "method": {"name": "r²SCAN, with Bader's analysis of the density", "program": "our DFT code", "known_error": "In our tests on over 100 crystals, our DFT code's and VASP's mean charges of an element differed by 0.01 e in the median, and by about 0.3 e at most, in perchlorates, where our DFT code's match a calculation with all the electrons."}, "notes": ["Sites are numbered by element in the order of the structure's list, and are given only where an element's atoms differ by 0.05 e or more.", "A Bader charge is not an oxidation state: in a salt it's usually smaller, and in an alloy it also counts how the atoms share the space.", "Our own script averages the atoms' charges, and gives any maximum of the density on a bond between two like atoms of a non-metal or metalloid to those atoms.", "Electrons between the atoms, as in an electride, count as an atom's unless the density has a maximum there."], "caution": "The crystal's structure or ground state is in some doubt; see the notes after the results.", "values": {"mean_charges_e": {"Sc": 1.46, "Ga": -2.02, "C": -2.41}, "charges_of_unlike_sites_e": {"Sc1": 1.36, "Sc2": 1.56}, "mean_basin_volumes_Å3": {"Sc": 12.8, "Ga": 41.0, "C": 19.5}}, "structure": {"cell": {"a": 11.43, "c": 3.392}, "sites": [["Sc", "8h", 0.0442, 0.3411, 0], ["Sc", "8h", 0.3132, 0.3522, 0], ["Ga", "2a", 0, 0, 0], ["C", "8h", 0.1533, 0.6759, 0]], "relaxed_in": "r²SCAN", "starting_structure": "a calculated one from the Alexandria database"}, "ground_state": {"method": "r²SCAN", "program": "our DFT code", "energy_above_hull_meV_per_atom": 110, "magnetic_order": "ferromagnetic"}, "notes_on_the_results": {"notes": ["The remaining notes are on the crystal's structure and ground state.", "DFT often gives a metal weak moments that the real one lacks, so this one's may not be real."]}, "run_times": {"this_property": ["Our DFT code, r²SCAN single point with Bader charges (13 atoms, 540 k-points, spin-polarised): 29 s on 16 vCPUs (AMD EPYC)."]}}